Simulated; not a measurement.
{"series": "Interstitial Zn at the dislocations of AlAs", "what_changes": "the dislocation", "about": "These values are gathered from the members' own records, and the series may have further members that aren't given here. A pair of members is compared in the methods that have both. The methods disagree on it if two put it in opposite orders, each by more than any stated margin, and it's otherwise too close to tell if one is within that margin. Signs are counted likewise. A percentage is null where the mean size is within the margin. Agreement between methods doesn't show that they're right.", "quantities": [{"quantity": "the binding energy at the best place found, with the Fermi level at mid-gap unless a note says otherwise, in eV (positive for attraction)", "methods_and_checks": ["Plane-wave PAW DFT, on periodic arrays of dislocations 1 to 4 nm apart. r²SCAN relaxed the structures, and the other methods are single points. This kind of calculation missed its small check against measurements. In Si, r²SCAN binds neutral O 44% and neutral B 90% more strongly than measured, and neutral Au 53% more weakly, though measurements average over sites. A weaker check of sites, mostly against images of nitride alloys, passed with 9 of 10: in eight cases in GaN, AlN and diamond (four from one experiment) r²SCAN puts the solute on the observed side of the core, as its size alone would, and in GaN it picks the dislocation that gathers more Al, but not the one that gathers more Mg. Binding energies in other hosts, and the charge levels, are unchecked."], "members": [{"member": "90° Shockley partial (Al core; double period)", "note": "Its charge is +2 at the core and +2 in the perfect crystal. Its record lists doubts."}, {"member": "90° Shockley partial (As core; double period)", "note": "Its charge is −2 at the core and +2 in the perfect crystal. Its record lists doubts.", "r²SCAN": 2.35, "HSE06": 1.87, "dielectric-dependent r²SCAN hybrid": 2.26}, {"member": "30° Shockley partial (Al core)", "note": "Its charge is +2 at the core and +2 in the perfect crystal. Its record lists doubts.", "r²SCAN": 1.12, "HSE06": 1.17, "dielectric-dependent r²SCAN hybrid": 1.1}, {"member": "30° Shockley partial (As core)", "note": "Its charge is 0 at the core and +2 in the perfect crystal.", "r²SCAN": 2.45, "HSE06": 2.2, "dielectric-dependent r²SCAN hybrid": 2.43}, {"member": "perfect 60° dislocation (Al core)", "note": "Its charge is 0 at the core and +2 in the perfect crystal. Its record lists doubts.", "HSE06": 1.38, "dielectric-dependent r²SCAN hybrid": 1.5}, {"member": "perfect 60° dislocation (As core)", "note": "Its charge is 0 at the core and +2 in the perfect crystal.", "r²SCAN": 2.17, "HSE06": 1.93, "dielectric-dependent r²SCAN hybrid": 2.15}]}]}